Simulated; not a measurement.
{"formula": "SrBi2Ta2O9", "space_group": "Cmc2_1", "property": "lattice thermal conductivity", "of": {"temperature_K": 600}, "method": {"name": "the phonons' Boltzmann equation by relaxation times, with three-phonon and isotope scattering, and wave-like tunnelling between branches, on forces from r²SCAN+rVV10", "program": "The DFT code and phono3py 4.13, with our own scripts for the force constants", "known_error": "In our tests near 300 K, some in PBEsol, crystals that were too anharmonic for this method or had imaginary modes came out at 0.3 to 4 times the measured value."}, "notes": ["The crystal is taken as perfectly ordered, and any mixing of its elements on one kind of site, as in a solid solution, would usually lower the conductivity, and greatly if their masses differ widely.", "Wavevectors q are in the reciprocal axes of the conventional cell.", "The vibrations are calculated without spin–orbit coupling, which can shift them with such heavy atoms.", "The remaining notes are on the crystal's structure and ground state.", "A crystal with this formula and space group has been made, but this one began from another, predicted structure, and needn't have the same arrangement of atoms.", "Without spin–orbit coupling, a wide gap in r²SCAN+rVV10 of an oxide of Bi is typically within about 10% of the measured edge of absorption.", "With spin–orbit coupling a gap in r²SCAN+rVV10 is usually too narrow, so it needn't be nearer the real one than the gap without."], "caution": "Some of these results are doubtful; see the notes after them.", "values": {"conductivity_W_per_m_K": null}, "structure": {"cell": {"a": 30, "b": 5.529, "c": 5.512}, "sites": [["Sr", "4a", 0, 0.2452, 0], ["Bi", "8b", 0.1978, 0.2712, 0.564], ["Ta", "8b", 0.0691, 0.2536, 0.5001], ["O", "4a", 0, 0.2089, 0.5018], ["O", "8b", 0.0556, 0.5009, 0.7503], ["O", "8b", 0.0685, -0.0011, 0.2522], ["O", "8b", 0.131, 0.324, 0.5017], ["O", "8b", 0.2154, 0.39, 0.2151]], "relaxed_in": "r²SCAN+rVV10", "starting_structure": "a calculated one from the Materials Project"}, "ground_state": {"method": "r²SCAN+rVV10", "program": "dft", "energy_above_hull_meV_per_atom": 120, "magnetic_order": "none"}, "notes_on_the_results": {"notes": ["The conductivity isn't settled, since the fitted force constants give imaginary phonons, among them one of 3i cm⁻¹ at q = (1, 0, 1/6) (in the Brillouin zone of Cmc2_1), moving the atoms mostly along c, with 85% of its kinetic energy on Bi and 10% on O, which may be the fit's error or a real instability.", "With the imaginary modes simply left out, phono3py gives 1.2 W/(m K) at 600 K, as a mean over directions, with principal values from 0.71 to 1.5. That is by relaxation times and tunnelling, and without four-phonon scattering. It may be far off, and counts as no value. In our test in DFT, five real crystals with modes of up to 110i cm⁻¹ came out at 0.3 to 1.9 times their measured conductivities.", "Its harmonic spectrum, by frozen waves, leaves it unsettled whether any mode is imaginary. The lowest came out at 2i cm⁻¹ at the zone-boundary point q = (1, 0, 0).", "The remaining notes are on the crystal's structure and ground state.", "The crystal's relaxation moved far from the starting structure.", "The crystal lies 120 meV per atom above another structure of this formula, a measured one (COD 1525918) in space group Cmc2_1 too but with its atoms arranged differently."]}, "run_times": {"this_property": ["Drawing of randomly displaced supercells: 2 s on 4 vCPUs (Intel Xeon).", "r²SCAN+rVV10 single point, 74 runs: from 8 s (84 atoms, 3 k-points) to 72 s (140 atoms, 2×2×2 k-mesh) on 16 vCPUs, summing to 27 min.", "r²SCAN DFPT permittivity and Born charges with their ground state (28 atoms, 30 k-points, further k-points of its own for the field's response): 39 s on 16 vCPUs (AMD EPYC).", "phono3py, harmonic phonons, after a fit of force constants to given forces (28 atoms, 150 q-points): 5.6 min on 16 vCPUs (AMD EPYC).", "phono3py, phonon Boltzmann transport by relaxation times with three-phonon scattering, after a fit of force constants to given forces (28 atoms, 150 q-points): 7.1 min on 16 vCPUs (AMD EPYC).", "Together these used 11 vCPU-hours."]}}